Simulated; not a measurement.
{"formula": "Mn2GeC", "space_group": "P6_3/mmc", "property": "surface energy and work function", "of": {"face": "(1 0 -1 0)", "termination": "Ge (out of Mn2Ge), with 2 Mn (out of Mn2Ge) at 0.85 Å and 2 C at 1.71 Å beneath it as cut"}, "method": {"name": "r²SCAN on a slab", "program": "dft", "known_error": "In our r²SCAN tests on four faces of Fe and Ni, work functions were 0.25 to 1.0 eV too low, and Fe's mean surface energy matched measurement; other magnets' are untested."}, "notes": ["The slab was started in the crystal's magnetic order, and no other was tried at the face.", "The surface stress is rough: in our test on one face of a metal, it went from 0.8 to 1.9 N/m with the mesh and the thickness.", "The moments are sizes, for each element's outermost atoms, however deep those lie. Each is within a sphere whose radius is about 0.4 of its atom's shortest bond, so a change in that bond at the face changes the value by that alone.", "The cut isn't flat, but goes round some atoms.", "The cut breaks 34.3 Mn–Mn (2.68 to 2.96 Å), 11.4 Mn–C (2.00 Å) and 11.4 Mn–Ge (2.58 Å) bonds per nm², for the two new faces together.", "The slab is bare and stoichiometric. A learned potential (PET-OMat) chose its cut and starting positions, from which r²SCAN relaxed it. A reconstruction may have been missed, and no other thickness was tried.", "The remaining notes are on the crystal's structure and ground state.", "r²SCAN can give a metal moments that are too large, or that the real one lacks, and can choose the wrong order."], "structure": {"cell": {"a": 2.958, "c": 11.844}, "sites": [["Mn", "4f", "1/3", "2/3", 0.5872], ["Ge", "2c", "1/3", "2/3", 0.25], ["C", "2a", 0, 0, 0]], "relaxed_in": "r²SCAN", "starting_structure": "a calculated one, made by putting other elements into a structure from the Materials Project or the Crystallography Open Database and relaxing it with the learned potential PET-OMat", "slab": {"atoms": 32, "thickness_A": 10.2, "surface_cell": {"a": 2.96, "b": 11.84, "gamma": 90.0}}}, "values": {"surface_energy_J_per_m2": 1.35, "work_function_eV": 4.27, "tensile_surface_stress_averaged_over_directions_N_per_m": 1.1, "outer_atoms_move_out_from_slab_middle_A": {"Ge": -0.01}, "moment_within_spheres_of_topmost_atoms_μB": {"Mn": 2.89}, "their_moment_within_spheres_in_the_crystal_μB": {"Mn": 2.1}}, "ground_state": {"method": "r²SCAN", "program": "dft", "energy_above_hull_meV_per_atom": 69, "magnetic_order": "antiferromagnetic"}, "run_times": {"this_property": ["The learned potential PET-OMat, first guess at the structure, which DFT may not use (8 atoms): 6 s on 4 vCPUs (AMD EPYC).", "The learned potential PET-OMat, screening and relaxations of candidate slabs, 3 runs (at most 96 atoms): from 17 s (1 face) to 3.4 min (13 faces) on 16 vCPUs (AMD EPYC), summing to 5.1 min.", "r²SCAN relaxation in a fixed cell, 4 runs (spin-polarised, cell with vacuum): from 21 s (8 atoms, 169 k-points, 4 steps) to 2.7 min (32 atoms, 52 k-points, 6 steps) on 16 vCPUs, summing to 6.3 min.", "r²SCAN single point, 7 runs (spin-polarised): from 37 s (8 atoms, 2,166 k-points) to 6.3 min (40 atoms, 95 k-points, cell with vacuum) on 16 vCPUs (Intel Xeon), summing to 19 min.", "r²SCAN single point (8 atoms, 361 k-points, spin-polarised, cell with vacuum): 31 s on 4 vCPUs (Intel Xeon).", "Together these used 8.1 vCPU-hours.", "These runs were for 4 cuts of its faces together."]}}